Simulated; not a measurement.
{"formula": "Mg2Al", "space_group": "P-62m", "property": "electric field gradients and quadrupole couplings", "method": {"name": "r²SCAN", "program": "dft", "known_error": "In our tests on 74 crystals, 83 quadrupole couplings of various elements lay typically 10% from the measured ones, and within 25% four times in five, though small ones can be far off."}, "notes": ["The gradients are for atoms at rest. Vzz is the tensor's principal value of largest size. A coupling is the size of eQVzz/h, for the isotope's tabulated quadrupole moment Q (Stone, IAEA, INDC(NDS)-0833, 2021). A site's number counts its element's sites in the structure's order."], "caution": "Some of these results are doubtful; see the notes after them.", "values": {"sites": {"Mg1": {"Vzz_1e21_V_per_m2": 0.16, "asymmetry": 0.17, "isotope": "25Mg", "quadrupole_coupling_size_MHz": 0.786, "highest_NQR_line_MHz": 0.235}, "Mg2": {"Vzz_1e21_V_per_m2": 0.29, "asymmetry": 0.49, "isotope": "25Mg", "quadrupole_coupling_size_MHz": 1.38, "highest_NQR_line_MHz": 0.397}, "Al1": {"Vzz_1e21_V_per_m2": 1.7, "asymmetry": 0.0, "Vzz_axis": "along c (towards a neighbouring Al)", "isotope": "27Al", "quadrupole_coupling_size_MHz": 6.03, "highest_NQR_line_MHz": 1.81}, "Al2": {"Vzz_1e21_V_per_m2": 1.98, "asymmetry": 0.0, "Vzz_axis": "along c (towards a neighbouring Al)", "isotope": "27Al", "quadrupole_coupling_size_MHz": 7.03, "highest_NQR_line_MHz": 2.11}}}, "structure": {"cell": {"a": 8.161, "c": 3.168}, "sites": [["Mg", "3f", 0.37, 0, 0], ["Mg", "3g", 0.707, 0, 0.5], ["Al", "1a", 0, 0, 0], ["Al", "2d", "1/3", "2/3", 0.5]], "relaxed_in": "r²SCAN", "starting_structure": "a calculated one from the Alexandria database"}, "ground_state": {"method": "r²SCAN", "program": "dft", "energy_above_hull_meV_per_atom": 27, "magnetic_order": "none"}, "notes_on_the_results": {"notes": ["By Löwdin's projections, Al1's p orbital along the axis of Vzz holds 0.91 electrons, and the two across it 1.28 each on average; Al2's p orbital along the axis of Vzz holds 0.86 electrons, and the two across it 1.23 each on average. These counts move charge from anions to cations, so they compare only between sites with like neighbours, and to about 0.03 electron. In our tests such counts followed large changes of a gradient, but not always those of about 10%.", "At Mg1 and Mg2, a coarser mesh of k-points may change the gradient by up to a quarter, or by 0.04 × 10²¹ V/m² where it is small."]}, "run_times": {"this_property": ["r²SCAN single point with electric field gradients (9 atoms, 2,600 k-points): 9 s on 16 vCPUs (AMD EPYC).", "r²SCAN single point with electric field gradients (9 atoms, 1,280 k-points): 19 s on 4 vCPUs (AMD EPYC).", "r²SCAN single point (9 atoms, 576 k-points): 19 s on 4 vCPUs (AMD EPYC).", "Together these used 4.9 vCPU-minutes."]}}